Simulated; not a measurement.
{"title": "Selective deposition: binding and first reactions of WCl₅ [tungsten pentachloride] on Cu₂O(100) with 5.6 bridging OH per nm² (a model of copper's native oxide)", "notation": "A star marks what is bound to the surface.", "series": [{"series": "Selective deposition: WCl₅ [tungsten pentachloride] on each surface", "what_changes": "the surface"}, {"series": "Selective deposition: each precursor on Cu₂O(100) with 5.6 bridging OH per nm² (a model of copper's native oxide)", "what_changes": "the precursor"}], "method": {"slab": "The slab was cut from the bulk crystal, with 4 planes of Cu, and an H on each outer O of both sides, so that every Cu is Cu(I) with two bonds. The whole slab was relaxed, and its lower half then held. Three anneals of 1.5 ps from 550 K in r²SCAN+rVV10 found no lower form. For this record DFT relaxed all but the 56 held atoms of the slab's 120 (Cu₆₄H₁₆O₄₀), in a periodic cell of 11.96 by 11.96 Å at 90° (1.43 nm²) that is 30 Å high.", "dft": "Plane-wave PAW DFT, with a cutoff of 540 eV (around which the plane waves fade out), the Γ point alone, Gaussian smearing of 0.01 eV and a dipole correction. Each gas is one molecule in a box, at the same cutoff. Structures were converged on r²SCAN+rVV10's own forces, to 0.03 eV/Å unless a doubt says otherwise, by our optimiser, in which a learned potential only chooses the next point. Each energy is then a single point with a search for lower electronic states, magnetic ones included. The values in HSE06-D3(BJ), optB88-vdW and rev-vdW-DF2 are such single points on r²SCAN+rVV10's structures, and not those methods' own minima or saddles. ωB97M-V was run only where r²SCAN+rVV10 gives the slab a gap of over 1.2 eV in all the states concerned.", "search_for_poses": "Poses of the whole molecule were proposed by the learned potential PET-MAD-S 1.6.0 and another learned potential, from 208 starts and by brief heating. DFT relaxed 7 of the lowest. The bound state is the lowest that stayed whole, of those and of the reactions' own starts, and a lower one may exist.", "search_for_reactions": "The sorts of reaction were chosen by rule, from the molecule's groups and the face's sites. Each was searched with the potential PET-MAD (PET-MAD-S 1.6, learned from r²SCAN without spin), with D3(BJ) added, from many docked starts at a few sites of each kind and from the lowest poses, by climbing from half-made bonds and by driving them. A second search with a learned potential proposed further paths. DFT followed the likeliest paths of the likeliest sorts, going by their tops and by how firmly their products are held. A product is its own path's, and a lower one may lie at another site. A saddle has a negative curvature in DFT, and was followed down on both sides. No barrier was searched for between the gas, the bound state and a path's own start. A lower path, or another reaction altogether, may exist.", "warnings": "The optimiser's points go through the program's interface for dynamics, which can warn of a trajectory's energy whenever the search jumps to an unrelated structure. A real change of electronic state at a given structure shows against its single point, and is then listed as a doubt.", "states": "All of these are r²SCAN+rVV10's, unless a key names another method. An atom's number is its place in the cell, and a bonded neighbour is any atom within about 1.3 times the sum of the covalent radii, which at a saddle can be a mere contact. Energies count from the surface before the step, with any arriving gas far away. An imaginary wavenumber is from DFT's curvature along a direction that the optimiser's model gave, so its size is a lower limit. Atoms' moments are Hirshfeld's. A slab's gap and edges are those of the whole thin slab at its k-points, surface states and underside included, so they aren't the material's own. Where a molecule has no bound empty level, its LUMO is a state of its box. The dipole is the whole cell's, and is positive where its positive end is on top. Lists of vibrations hold the other atoms still, and so can give a smaller imaginary one. Positions are those of the molecule and the atoms that hold it, with the vacuum along +z."}, "known_errors": ["This method's transition states missed our check against measurements: r²SCAN+rVV10 put 18 of 19, mostly of small molecules on silicon and metals, lower against the gas than experiments do, and was off by 0.38 eV on average (76% of their mean size, or 3.7 decades in a rate at 250 °C), and rev-vdW-DF2 by 0.30 eV (59%). A second check judged r²SCAN+rVV10's mean errors by pass marks that we fixed beforehand. Its measurements are mostly of small molecules, and its desorptions mostly of weakly bound ones, near 200 K. The 55 free-energy barriers to desorption from metals were 22% off, mostly too high, which passes, but is no better than guessing one value for all (rev-vdW-DF2 was 30% off, mostly too low, and misses). Without Au and Ag r²SCAN+rVV10's error is 32%, which would miss. The 31 on bare oxides and graphite were 18% off, which passes (rev-vdW-DF2 was 29% off, and misses). The 20 prefactors of desorption were 1.5 decades off, mostly too high, which only just passes, but is no better than guessing one value for all. The 16 free-energy barriers to a first reaction on metals were 26% off, mostly too low, which misses (rev-vdW-DF2 was 26% off, mostly too low, and misses). The 14 free-energy barriers to a layer's decomposition on metals were 51% off, mostly too high, which misses, and is no better than guessing one value for all (rev-vdW-DF2 was 50% off, and misses). The worst was four times too high, in a perfect layer that left its fragments no free site, and 3 more layers gave no value. The 10 chances that a precursor reacts at a collision were 4.2 decades off, too high in 8, which misses, and is no better than guessing one value for all (rev-vdW-DF2 was 4.0 decades off, too high in 8, and misses). About half of those references are our estimates from the dose that saturates a face, whereas the calculation is for its best site. The 12 chances that H₂ or CH₄ reacts at a collision with a metal were 1.6 decades off, too high in 12, which passes (rev-vdW-DF2 was 1.0 decades off, too high in 10, and passes). The 43 full layers' densities were 27% off, which misses. On metals the outcome was right for 42 of 43 molecules that react on heating, and 18 of 27 that leave whole, which misses. Another 5 of its slowest cases hadn't ended. No rate was checked for a precursor of Mo, Ru or Hf, on a native oxide, or for any precursor on a layer.", "In r²SCAN+rVV10, 39 bound states moved by 0.02 eV on average (1% of the binding), and by 0.2 eV at most. The tops of 34 fastest reactions moved by 0.11 eV (11% of the barrier): four were lower by 0.1 to 0.5 eV, and three were higher, the worst by 0.8 and 1.2 eV. Once a slower reaction's top fell by 0.5 eV, which made it the fastest. Both searches share their potentials and their rules for sites, so they can miss the same path.", "Outside the rates, energies are electronic ones, extrapolated to no smearing, with no zero-point, thermal or entropy terms and no spin–orbit coupling. They hold for this slab and coverage, and the slab's size wasn't varied for this case.", "The face is one ideal slab, without steps, defects or impurities other than any that its description names, and it carries one such molecule in each cell.", "These are calculated steps on ideal slabs, and no forecast of whether or where a film grows, even where the methods agree. A rule that we built on such steps called 22 of 50 published cases of selective deposition rightly (44%), where always saying “no selectivity” gets 25."], "doubts": ["A real native oxide is disordered, can have Cu(II) at its top, and has the metal beneath it. This slab has none of those, and no Cu that lacks a bond.", "Some of these results are doubtful; see the notes after them."], "binding": {"value": {"quantity": "adsorption energy, which is negative where it binds. With its sign turned it's the barrier to desorption, if none lies in the way of adsorption", "eV": {"r²SCAN+rVV10": -2.32, "HSE06-D3(BJ)": -2.03, "optB88-vdW": -1.76, "rev-vdW-DF2": -1.54}, "agreement": "The slab's 4 methods with dispersion agree on the sign, and span 0.78 eV, or 34% of r²SCAN+rVV10's value."}, "relaxed_poses_above_the_lowest_in_r²SCAN+rVV10_eV": "0.00 (it reacted), 0.40, 0.41, 0.46, 0.57, 0.66, 1.51. These are the relaxations' own energies, before any search for a lower magnetic state.", "held_by": "1 bond between its W and the face's O, 1 bond between its Cl and the face's Cu and 2 hydrogen bonds between its Cl and the face's H", "shortest_distances_Å": {"its W to the face's O": 2.0, "its Cl to the face's Cu": 2.35, "its Cl to the face's H": 2.41}, "its_most_stretched_bond": "W–Cl, by 9%", "states": {"the surface alone": {"bonded_neighbours_Å": {"Cu85": "O78 1.84, O101 1.85", "O101": "H117 0.97, Cu93 1.85, Cu85 1.85"}, "bader_charges_e": {"Cu85": 0.59, "O101": -1.16}, "gap_eV": {"r²SCAN+rVV10": 1.15, "HSE06-D3(BJ)": 2.39}, "band_edges_from_the_vacuum_eV": {"r²SCAN+rVV10": {"highest_filled": -4.16, "lowest_empty": -3.0}, "HSE06-D3(BJ)": {"highest_filled": -4.9, "lowest_empty": -2.51}}, "dipole_e_Å": 0.01}, "the free molecule": {"bonded_neighbours_Å": {"W121": "Cl126 2.23, Cl125 2.23, Cl123 2.24, Cl122 2.31, Cl124 2.31", "Cl125": "W121 2.23"}, "bader_charges_e": {"W121": 2.25, "Cl125": -0.42}, "moments_muB": {"molecule": 1.0, "W121": 0.74}, "homo_lumo_gap_eV": {"r²SCAN+rVV10": 0.53, "HSE06-D3(BJ)": 1.55}}, "the bound molecule": {"bonded_neighbours_Å": {"Cu85": "O78 2.02, O98 2.02, Cl125 2.35", "O101": "H117 0.99, Cu93 1.86, W121 2.00", "W121": "O101 2.00, Cl123 2.28, Cl122 2.35, Cl124 2.42, Cl126 2.43, Cl125 2.44", "Cl125": "Cu85 2.35, W121 2.44"}, "bader_charges_e": {"Cu85": 0.56, "O101": -1.22, "W121": 2.2, "Cl125": -0.61, "sum over the atoms from the gas": -0.8}, "moments_muB": {"cell": 1.0, "W121": 1.39}, "gap_eV": {"r²SCAN+rVV10": 0.11, "HSE06-D3(BJ)": 0.32}, "dipole_e_Å": -0.92}}, "vibrations": {"method": "r²SCAN+rVV10, harmonic, with imaginary wavenumbers written as negative", "moving_atoms": "HCl5OW", "zero_point_energy_less_the_reactants_eV": 0.01, "wavenumbers_per_cm": [3222, 1082, 668, 540, 455, 369, 317, 273, 264, 256, 244, 201, 159, 157, 147, 136, 129, 124, 86, 62, 59, 52, 44, 33]}, "positions_Å": "O78 8.99 8.76 13.11; Cu85 7.53 8.99 14.48; Cu93 8.97 4.74 13.59; O98 5.57 9.02 14.97; O101 8.94 6.37 14.48; H117 9.09 7.21 13.98; W121 8.87 6.26 16.47; Cl122 11.22 6.32 16.45; Cl123 8.73 6.18 18.75; Cl124 6.46 6.19 16.27; Cl125 8.76 8.69 16.47; Cl126 8.93 3.84 16.29"}, "notes_on_the_binding": ["HSE06-D3(BJ)'s values are less sure, since the program warned of the bound molecule (gap may close)."], "reactions": [{"sort": "exchange of its Cl with the face's O–H", "equation": "O–H* + WCl₅ → O–WCl₄* + HCl", "reacting_bonds": {"where_the_path's_search_began": "at an OH bonded to two Cu, with that group's own hydrogen", "bonds_to_form": ["H113–Cl122", "W121–O97"], "bonds_to_break": ["O97–H113"], "bonds_free_to_break_or_stay": ["W121–Cl122"]}, "outcome": "One saddle was found on the path.", "values": [{"quantity": "barrier, from the bound molecule to the highest saddle", "eV": {"r²SCAN+rVV10": 0.68, "HSE06-D3(BJ)": 0.58, "optB88-vdW": 0.4, "rev-vdW-DF2": 0.39}, "agreement": "The slab's 4 methods with dispersion span 0.29 eV, or 43% of r²SCAN+rVV10's value."}, {"quantity": "energy of the highest saddle, from the reactants apart", "eV": {"r²SCAN+rVV10": -1.64, "HSE06-D3(BJ)": -1.45, "optB88-vdW": -1.37, "rev-vdW-DF2": -1.15}, "agreement": "The slab's 4 methods with dispersion agree on the sign, and span 0.49 eV, or 30% of r²SCAN+rVV10's value."}, {"quantity": "reaction energy with all the products on the surface, from the reactants apart", "eV": {"r²SCAN+rVV10": -2.1, "HSE06-D3(BJ)": -2.08, "optB88-vdW": -1.91, "rev-vdW-DF2": -1.68}, "agreement": "The slab's 4 methods with dispersion agree on the sign, and span 0.42 eV, or 20% of r²SCAN+rVV10's value."}, {"quantity": "reaction energy with the by-product in the gas, from the reactants apart", "eV": {"r²SCAN+rVV10": -1.71, "HSE06-D3(BJ)": -1.82, "optB88-vdW": -1.57, "rev-vdW-DF2": -1.4}, "agreement": "The slab's 4 methods with dispersion agree on the sign, and span 0.42 eV, or 25% of r²SCAN+rVV10's value."}, {"quantity": "desorption energy of the by-product, which includes the surface's relaxation afterwards, with no barrier searched for", "eV": {"r²SCAN+rVV10": 0.39, "HSE06-D3(BJ)": 0.26, "optB88-vdW": 0.33, "rev-vdW-DF2": 0.28}, "agreement": "The slab's 4 methods with dispersion agree on the sign, and span 0.13 eV, or 33% of r²SCAN+rVV10's value."}], "notes": ["HSE06-D3(BJ)'s values are less sure, since the program warned of the path's start (gap may close)."], "states": [{"state": "the path's start", "is": "a minimum", "energy_eV": -2.27, "lengths_Å": {"H113–Cl122": 2.31, "W121–O97": 2.17, "O97–H113": 0.98, "W121–Cl122": 2.35}, "bonded_neighbours_Å": {"O97": "H113 0.98, Cu89 1.89, Cu81 1.89, W121 2.17", "H113": "O97 0.98", "W121": "O97 2.17, Cl123 2.25, Cl124 2.35, Cl122 2.35, Cl125 2.43, Cl126 2.43", "Cl122": "W121 2.35"}, "bader_charges_e": {"O97": -1.21, "H113": 0.58, "W121": 2.14, "Cl122": -0.57, "sum over the atoms from the gas": -0.78}, "moments_muB": {"cell": 1.0, "W121": 1.42}, "gap_eV": {"r²SCAN+rVV10": 0.1, "HSE06-D3(BJ)": 0.28}, "dipole_e_Å": -1.02}, {"state": "the saddle", "is": "a saddle", "energy_eV": -1.64, "lengths_Å": {"H113–Cl122": 1.42, "W121–O97": 1.96, "O97–H113": 1.43, "W121–Cl122": 2.69}, "angles_deg": {"O97–H113–Cl122": 144, "W121–Cl122–H113": 61, "H113–O97–W121": 86, "Cl122–W121–O97": 69}, "imaginary_wavenumber_per_cm": 546, "bonded_neighbours_Å": {"O97": "Cu89 1.86, Cu81 1.86, W121 1.96", "H113": "Cl122 1.42", "W121": "O97 1.96, Cl123 2.27, Cl124 2.28, Cl126 2.42, Cl125 2.42, Cl122 2.69", "Cl122": "H113 1.42, W121 2.69"}, "bader_charges_e": {"O97": -1.16, "H113": 0.45, "W121": 2.18, "Cl122": -0.47}, "moments_muB": {"cell": 1.0, "W121": 1.32}, "gap_eV": {"r²SCAN+rVV10": 0.12, "HSE06-D3(BJ)": 0.33}, "dipole_e_Å": -0.86}, {"state": "the path's end", "is": "a minimum", "energy_eV": -2.1, "lengths_Å": {"H113–Cl122": 1.35, "W121–O97": 1.82, "O97–H113": 2.8, "W121–Cl122": 2.67}, "bonded_neighbours_Å": {"O97": "W121 1.82, Cu89 1.86, Cu81 1.86", "H113": "Cl122 1.35", "W121": "O97 1.82, Cl124 2.28, Cl123 2.30, Cl126 2.40, Cl125 2.41, Cl122 2.67", "Cl122": "H113 1.35, W121 2.67"}, "bader_charges_e": {"O97": -1.09, "H113": 0.28, "W121": 2.33, "Cl122": -0.32}, "moments_muB": {"cell": 1.0, "W121": 0.88}, "gap_eV": {"r²SCAN+rVV10": 0.36, "HSE06-D3(BJ)": 1.08}, "dipole_e_Å": -0.76}, {"state": "the surface after the step", "is": "a minimum", "lengths_Å": {"W121–O97": 1.79}, "bonded_neighbours_Å": {"O97": "W121 1.79, Cu81 1.87, Cu89 1.87", "W121": "O97 1.79, Cl123 2.26, Cl124 2.28, Cl126 2.40, Cl125 2.40"}, "bader_charges_e": {"O97": -1.08, "W121": 2.26}, "moments_muB": {"cell": 1.0, "W121": 1.02}, "gap_eV": {"r²SCAN+rVV10": 0.18, "HSE06-D3(BJ)": 0.72}, "band_edges_from_the_vacuum_eV": {"r²SCAN+rVV10": {"highest_filled": -5.04, "lowest_empty": -4.86}, "HSE06-D3(BJ)": {"highest_filled": -5.47, "lowest_empty": -4.76}}, "dipole_e_Å": -0.7}, {"state": "the leaving gas", "is": "a molecule of HCl", "lengths_Å": {"H113–Cl122": 1.28}, "bonded_neighbours_Å": {"H113": "Cl122 1.28", "Cl122": "H113 1.28"}, "bader_charges_e": {"H113": 0.29, "Cl122": -0.29}, "homo_lumo_gap_eV": {"r²SCAN+rVV10": 7.77, "HSE06-D3(BJ)": 8.29}}], "vibrations_at_its_top": {"method": "r²SCAN+rVV10, harmonic, with imaginary wavenumbers written as negative", "moving_atoms": "HCl5OW", "zero_point_energy_less_the_reactants_eV": -0.15, "wavenumbers_per_cm": [1493, 730, 603, 562, 484, 384, 359, 276, 273, 186, 154, 148, 145, 140, 127, 112, 109, 79, 62, 57, 56, 34, 32, -544]}, "positions_Å": {"the saddle": "Cu81 2.79 7.39 13.79; Cu89 2.79 4.56 13.79; O97 2.54 5.97 14.97; H113 1.26 5.97 15.59; W121 3.27 5.97 16.79; Cl122 0.58 5.97 16.84; Cl123 3.09 5.98 19.05; Cl124 5.52 5.97 16.44; Cl125 3.19 3.56 16.67; Cl126 3.19 8.39 16.67", "the surface after the step": "Cu81 2.85 7.35 13.65; Cu89 2.85 4.60 13.64; O97 2.74 5.98 14.91; W121 3.20 5.98 16.65; Cl123 1.52 5.97 18.17; Cl124 5.42 5.97 17.15; Cl125 3.19 3.58 16.69; Cl126 3.19 8.37 16.69"}}, {"sort": "scission of its W–Cl bond", "equation": "WCl₅ → WCl₄* + Cl*, with one of the face's OH pulled off it and onto the W", "reacting_bonds": {"where_the_path's_search_began": "with the molecule's W brought to an OH bonded to two Cu, and its Cl to a Cu atom bonded to two O, across the bond between those", "bonds_to_form": ["W121–O102", "Cl122–Cu86"], "bonds_to_break": ["W121–Cl122"], "bonds_free_to_break_or_stay": ["O102–Cu86"]}, "outcome": "Three saddles were found on the path. DFT relaxed another start to a lower form of the product than the path's end, and that gives the reaction energy. No way to it was joined.", "doubts": ["Some of these results are doubtful; see the notes after them."], "values": [{"quantity": "barrier, from the bound molecule to the highest saddle", "eV": {"r²SCAN+rVV10": 0.44, "HSE06-D3(BJ)": 0.35, "optB88-vdW": 0.24, "rev-vdW-DF2": 0.24}, "agreement": "The slab's 4 methods with dispersion span 0.20 eV, or 45% of r²SCAN+rVV10's value."}, {"quantity": "energy of the highest saddle, from the reactants apart", "eV": {"r²SCAN+rVV10": -1.88, "HSE06-D3(BJ)": -1.68, "optB88-vdW": -1.52, "rev-vdW-DF2": -1.3}, "agreement": "The slab's 4 methods with dispersion agree on the sign, and span 0.58 eV, or 31% of r²SCAN+rVV10's value."}, {"quantity": "reaction energy with all the products on the surface, from the reactants apart", "eV": {"r²SCAN+rVV10": -2.69, "HSE06-D3(BJ)": -2.99, "optB88-vdW": -2.4, "rev-vdW-DF2": -2.21}, "agreement": "The slab's 4 methods with dispersion agree on the sign, and span 0.78 eV, or 29% of r²SCAN+rVV10's value."}], "notes": ["Where two minima follow each other on the path, the saddle between them wasn't located. They can differ in conformation or in bonding.", "HSE06-D3(BJ)'s values are less sure, since the program warned of the path's start (gap may close)."], "states": [{"state": "saddle 1", "is": "a saddle", "energy_eV": -1.88, "lengths_Å": {"W121–O102": 2.06, "Cl122–Cu86": 2.66, "W121–Cl122": 2.44, "O102–Cu86": 2.06}, "angles_deg": {"Cl122–W121–O102": 81, "Cu86–O102–W121": 108, "W121–Cl122–Cu86": 82, "O102–Cu86–Cl122": 75}, "imaginary_wavenumber_per_cm": 51, "bonded_neighbours_Å": {"Cu86": "O75 1.93, O102 2.06, Cu95 2.51, Cu70 2.56, Cl122 2.66", "O102": "H118 0.98, Cu94 1.90, Cu86 2.06, W121 2.06", "W121": "O102 2.06, Cl126 2.26, Cl124 2.32, Cl125 2.35, Cl123 2.43, Cl122 2.44", "Cl122": "W121 2.44, Cu86 2.66"}, "bader_charges_e": {"Cu86": 0.61, "O102": -1.21, "W121": 2.22, "Cl122": -0.63, "sum over the atoms from the gas": -0.66}, "moments_muB": {"cell": 1.0, "W121": 1.24}, "gap_eV": {"r²SCAN+rVV10": 0.05, "HSE06-D3(BJ)": 0.19}, "dipole_e_Å": -0.94}, {"state": "the products together on the surface", "bonded_neighbours_Å": {"Cu86": "O75 1.86, Cl122 2.13, Cu94 2.67, Cu70 2.76, Cu62 2.82", "O102": "H118 1.01, W121 1.82", "W121": "O102 1.82, O97 2.16, Cl126 2.26, Cl123 2.34, Cl125 2.37, Cl124 2.38", "Cl122": "Cu86 2.13, Cu94 2.16"}, "bader_charges_e": {"Cu86": 0.53, "O102": -1.1, "W121": 2.48, "Cl122": -0.55}, "moments_muB": {"cell": 1.0, "W121": 0.74, "Cl126": 0.11}, "gap_eV": {"r²SCAN+rVV10": 0.55, "HSE06-D3(BJ)": 1.62}, "dipole_e_Å": -0.83}], "notes_on_the_results": {"doubts": ["By the path's end, O102–H118 parted too.", "Another proposed path, which might be lower, came to nothing in DFT. The path has a hump, at which no saddle was found."]}}], "other_sorts_that_were_searched": [{"sort": "a reaction in which the face's O–H bond parts", "equation": "WCl₅ → WCl₅(Cu)*, with what it took from the face in brackets", "outcome": "A proposed pose had this reaction, but DFT found no way to it from the gas."}], "rates": {"about": "Rates are by transition-state theory, from each named method's energies on r²SCAN+rVV10's structures, with a value for each temperature. The spread is the range of the methods' logarithms. rev-vdW-DF2 and optB88-vdW are close kin, so their agreement shows little. Gases are ideal, with their translation, rigid rotation, symmetry number and spin. Calculated vibrations are r²SCAN+rVV10's harmonic ones, of the whole molecule and of the surface's light atoms that it engages. A small imaginary one counts as real, and any under 50 cm⁻¹ is raised to that. Estimated vibrations come from a rule of ours, which turns a gas's rigid motions into soft vibrations and is fitted to calculated ones, so their prefactors are only typical ones. On 919 calculated states, most of them outside that fit, it misses the free energy's thermal part by 12% on average (about 13-fold in a rate at 280 °C), and by far more with bulky ligands, so it's shifted to match a like calculated state where there is one. Every site is taken to cover 0.2 nm², to match the calculated one, to ignore its neighbours and to trap each molecule that strikes it while it's empty. Desorption follows from that by detailed balance. “At once” marks a constant over kT/h, about 10¹³ s⁻¹, where this theory fails and no spread is given. A reaction's rate is how fast an unreacted site is converted for good, if that were its only reaction. A product can fall back until its by-product leaves, or until a further step uses it up, which is assumed to take a second. Only the time that a site spends unreacted is counted, so a rate can exceed that step's. The rate includes the wait for a molecule, so it can't exceed the collisions, and methods that all reach that limit may still differ on the barrier. Tunnelling, other conformers and a weakly bound molecule's free gliding are left out, so the spread isn't the whole error. These are single steps on an ideal face, and not rates of growth.", "celsius": [150, 250, 350, 450], "gas_pressure_Pa": 10, "log10_collisions_with_a_site_per_second": [4.1, 4.1, 4.0, 4.0], "the_whole_molecule": {"vibrations": "calculated", "entropy_of_adsorption_J_per_mol_K_at_250_C_and_1_bar": -187, "desorption": {"log10_prefactor_per_second_at_250_C": 17.6, "arrhenius_activation_energy_eV_at_250_C": {"r²SCAN+rVV10": 2.23, "rev-vdW-DF2": 1.45, "optB88-vdW": 1.67, "HSE06-D3(BJ)": 1.94}, "log10_rate_constant_per_second": {"r²SCAN+rVV10": [-9.0, -3.9, -0.4, 2.0], "rev-vdW-DF2": [0.3, 3.7, 5.9, 7.5], "optB88-vdW": [-2.3, 1.5, 4.1, 5.9], "HSE06-D3(BJ)": [-5.5, -1.1, 1.9, 4.0], "spread": [9.3, 7.6, 6.3, 5.5]}}, "log10_share_of_sites_taken_if_it_did_not_react": {"r²SCAN+rVV10": [0.0, 0.0, 0.0, 0.0], "rev-vdW-DF2": [0.0, -0.1, -1.8, -3.5], "optB88-vdW": [0.0, 0.0, -0.3, -1.9], "HSE06-D3(BJ)": [0.0, 0.0, 0.0, -0.3], "spread": [0.0, 0.1, 1.8, 3.5]}}, "reactions": [{"equation": "O–H* + WCl₅ → O–WCl₄* + HCl", "vibrations": "calculated and estimated", "over_its_transition_state_from_the_bound_molecule": {"log10_prefactor_per_second_at_250_C": 13.4, "arrhenius_activation_energy_eV_at_250_C": {"r²SCAN+rVV10": 0.56, "rev-vdW-DF2": 0.27, "optB88-vdW": 0.28, "HSE06-D3(BJ)": 0.46}, "log10_rate_constant_per_second": {"r²SCAN+rVV10": [6.8, 8.0, 8.9, 9.5], "rev-vdW-DF2": [10.2, 10.8, 11.3, 11.6], "optB88-vdW": [10.1, 10.7, 11.2, 11.5], "HSE06-D3(BJ)": [7.9, 9.0, 9.7, 10.2], "spread": [3.4, 2.8, 2.4, 2.1]}}, "log10_reverse_rate_constant_per_second": {"r²SCAN+rVV10": [7.3, 8.4, 9.1, 9.7], "rev-vdW-DF2": [6.4, 7.6, 8.5, 9.2], "optB88-vdW": [6.3, 7.6, 8.5, 9.1], "HSE06-D3(BJ)": [5.2, 6.7, 7.7, 8.5], "spread": [2.1, 1.7, 1.4, 1.2]}, "desorption_of_its_by_product": {"log10_prefactor_per_second_at_250_C": 14.9, "arrhenius_activation_energy_eV_at_250_C": {"r²SCAN+rVV10": 0.39, "rev-vdW-DF2": 0.29, "optB88-vdW": 0.34, "HSE06-D3(BJ)": 0.26}, "log10_rate_constant_per_second": {"r²SCAN+rVV10": [10.2, 11.1, 11.7, 12.1], "rev-vdW-DF2": [11.5, 12.1, 12.6, 12.9], "optB88-vdW": [10.9, 11.6, 12.1, 12.5], "HSE06-D3(BJ)": [11.7, 12.3, 12.7, 13.0], "spread": [1.5, 1.2, 1.0, 0.9]}}, "log10_chance_that_a_colliding_molecule_reacts_before_it_leaves": {"r²SCAN+rVV10": [0.0, 0.0, 0.0, 0.0], "rev-vdW-DF2": [0.0, 0.0, 0.0, 0.0], "optB88-vdW": [0.0, 0.0, 0.0, 0.0], "HSE06-D3(BJ)": [0.0, 0.0, 0.0, 0.0], "spread": [0.0, 0.0, 0.0, 0.0]}, "log10_rate_per_site_per_second_if_it_were_the_only_reaction": {"r²SCAN+rVV10": [4.1, 4.1, 4.0, 4.0], "rev-vdW-DF2": [4.1, 4.1, 4.0, 4.0], "optB88-vdW": [4.1, 4.1, 4.0, 4.0], "HSE06-D3(BJ)": [4.1, 4.1, 4.0, 4.0], "spread": [0.0, 0.0, 0.0, 0.0]}}, {"equation": "WCl₅ → WCl₄* + Cl*, with one of the face's OH pulled off it and onto the W", "note": "By r²SCAN+rVV10 at 250 °C its product mostly falls back, so its rate rests on the assumed further step, and would be higher if that is quicker.", "vibrations": "calculated", "over_its_transition_state_from_the_bound_molecule": {"log10_prefactor_per_second_at_250_C": 12.7, "log10_rate_constant_per_second": {"r²SCAN+rVV10": [7.6, 8.6, 9.2, 9.7], "rev-vdW-DF2": [9.9, 10.5, 10.8, 11.1], "optB88-vdW": [9.9, 10.4, 10.8, 11.1], "HSE06-D3(BJ)": [8.6, 9.4, 9.9, 10.3], "spread": [2.3, 1.9, 1.6, 1.4]}}, "log10_rate_per_site_per_second_if_it_were_the_only_reaction": {"r²SCAN+rVV10": [3.9, 3.3, 2.7, 2.3], "rev-vdW-DF2": [4.1, 4.1, 3.2, 0.9], "optB88-vdW": [4.1, 4.1, 3.9, 2.2], "HSE06-D3(BJ)": [4.1, 4.1, 4.0, 4.0], "spread": [0.2, 0.8, 1.3, 3.1]}}]}, "notes_on_the_results": {"doubts": ["The face has rearranged under the bound molecule, in that 1 of its Cu–O bonds parted. The binding includes that, and no barrier to it was searched for.", "In r²SCAN+rVV10 both the bound molecule and the face have gained spin, so an electron has probably moved between them, and the binding includes that."]}, "run_times": ["placing of the adsorbate's starts, by geometry alone: 2 s on 4 vCPUs (Intel Xeon).", "relaxations with a learned potential, and not DFT, 2 runs (126 atoms): 1 to 29 s each on one shared H100.", "anneals by molecular dynamics, and relaxations with a learned potential, and not DFT, 4 runs (124 to 126 atoms): 36 to 68 s each on one shared H100.", "search for poses with the learned potential PET-MAD-S 1.6.0 and D3 (126 atoms): 1,126 s on 16 vCPUs (AMD EPYC).", "r²SCAN+rVV10 relaxation, with the learned potential PET-MAD choosing the steps, 17 runs (120 to 126 atoms): 49 to 857 s each on 16 vCPUs (AMD EPYC, Intel Xeon).", "r²SCAN+rVV10 single point, with a search for lower electronic states, 23 runs (120 to 126 atoms): 110 to 840 s each on 16 vCPUs (AMD EPYC, Intel Xeon).", "r²SCAN+rVV10 relaxation of a molecule in the DFT code, with the learned potential PET-MAD choosing the steps, 2 runs (2 to 6 atoms): 20 to 269 s each on 8 vCPUs (AMD EPYC, Intel Xeon).", "r²SCAN+rVV10 single point of a molecule in the DFT code, with a search for lower electronic states, 2 runs (2 to 6 atoms): 19 to 47 s each on 8 vCPUs (AMD EPYC).", "search for the step's paths with the learned potential PET-MAD and D3(BJ), 2 runs (126 atoms): 3,061 to 6,085 s each on 32 vCPUs (Intel Xeon).", "first guesses at the step's saddles with the learned potential PET-MAD and D3(BJ), 2 runs (126 atoms): 218 to 326 s each on 16 vCPUs (AMD EPYC, Intel Xeon).", "searches for saddles and their ends with a learned potential, and not DFT, 6 runs (126 atoms): 11 to 85 s each on one shared H100.", "turning groups about their bonds, with no energies, 2 runs: 2 to 3 s each on 4 vCPUs (AMD EPYC).", "checks of the proposed structures with the learned potential PET-MAD and D3(BJ), 2 runs (126 atoms): 216 to 298 s each on 8 vCPUs (AMD EPYC).", "r²SCAN+rVV10 search for saddles and their ends in the DFT code, with the learned potential PET-MAD choosing the steps, 3 runs (126 atoms): 3,332 to 14,228 s each on 32 vCPUs (Intel Xeon).", "rev-vdW-DF2 single point of a molecule in the DFT code, with a search for lower electronic states, 2 runs (2 to 6 atoms): 20 to 43 s each on 8 vCPUs (AMD EPYC).", "optB88-vdW single point of a molecule in the DFT code, with a search for lower electronic states, 2 runs (2 to 6 atoms): 19 to 40 s each on 8 vCPUs (AMD EPYC).", "HSE06-D3(BJ) single point of a molecule in the DFT code, with a search for lower electronic states (6 atoms): 82 s on 16 vCPUs (AMD EPYC).", "rev-vdW-DF2 single point, with a search for lower electronic states, 4 runs (120 to 126 atoms): 61 to 213 s each on 16 vCPUs (AMD EPYC, Intel Xeon).", "optB88-vdW single point, with a search for lower electronic states, 4 runs (120 to 126 atoms): 51 to 266 s each on 16 vCPUs (AMD EPYC, Intel Xeon).", "HSE06-D3(BJ) single point, with a search for lower electronic states (120 atoms): 22 s on one H200.", "rev-vdW-DF2 single points on 5 structures in the DFT code, with a search for lower electronic states (126 atoms): 548 s on 16 vCPUs (AMD EPYC).", "optB88-vdW single points on 5 structures in the DFT code, with a search for lower electronic states (126 atoms): 924 s on 16 vCPUs (Intel Xeon).", "HSE06-D3(BJ) single points on 5 structures in the DFT code, with a search for lower electronic states (126 atoms): 9,810 s on 16 vCPUs (Intel Xeon).", "HSE06-D3(BJ) single point of a molecule in the DFT code, with a search for lower electronic states (2 atoms): 17 s on 8 vCPUs (AMD EPYC).", "rev-vdW-DF2 single points on 4 structures in the DFT code, with a search for lower electronic states (126 atoms): 449 s on 16 vCPUs (AMD EPYC).", "optB88-vdW single points on 4 structures in the DFT code, with a search for lower electronic states (126 atoms): 426 s on 16 vCPUs (AMD EPYC).", "HSE06-D3(BJ) single points on 4 structures in the DFT code, with a search for lower electronic states (126 atoms): 5,018 s on 16 vCPUs (Intel Xeon).", "HSE06-D3(BJ) single point, with a search for lower electronic states, 3 runs (126 atoms): 732 to 1,592 s each on 16 vCPUs (AMD EPYC, Intel Xeon).", "r²SCAN+rVV10 force constants by finite differences in the DFT code, 13 runs (120 to 126 atoms): 280 to 3,192 s each on 16 vCPUs (AMD EPYC, Intel Xeon).", "r²SCAN+rVV10 force constants by finite differences in the DFT code (6 atoms): 351 s on 8 vCPUs (AMD EPYC)."]}